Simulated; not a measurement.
{"series": "Ni(tmeda)Cl2* + Al(C2H5)3* → Ni(tmeda)Cl* + Al(C2H5)3Cl* (tmeda is tetramethylethylenediamine, C6H16N2), on the clean faces of conductors", "what_changes": "the face", "about": "These values are gathered from the members' own records, and the series may have further members that aren't given here. A pair of members is compared in the methods that have both. The methods disagree on it if two put it in opposite orders, each by more than any stated margin, and it's otherwise too close to tell if one is within that margin. Signs are counted likewise. A percentage is null where the mean size is within the margin. Agreement between methods doesn't show that they're right.", "quantities": [{"quantity": "the reaction's energy, in eV", "methods_and_checks": ["Plane-wave PAW DFT. rev-vdW-DF2 made the structures and vibrations, from starts that learned potentials proposed, and r²SCAN+rVV10, optB88-vdW and RPBE are single points on those structures. optB88-vdW is close kin to rev-vdW-DF2, so their agreement shows little, and RPBE has no dispersion, so it binds large fragments too weakly. A star marks what is adsorbed. Each fragment is alone in its cell on a clean face, where a film that grows is crowded and rough. Energies are electronic, with no zero-point energy unless they say so. Against 9 binding energies of H, O and small molecules on Ru, Rh and Ir, derived from measurements, the mean absolute error was 0.33 eV (29% of the mean size) in rev-vdW-DF2, 0.49 (43%) in r²SCAN+rVV10, 0.33 (29%) in optB88-vdW and 0.29 (25%) in RPBE. In rev-vdW-DF2, all of them were too strong. RPBE's error is mostly that of NH₃ and two alkanes, which it binds too weakly or not at all. In rev-vdW-DF2, 7 differences between them of over 0.2 eV (0.61 on average) were 25% off, and 100% had the right sign. So rev-vdW-DF2 missed our pass mark (0.2 eV and 25%, with differences under 50% off and 85% right in sign). Trends between faces are barely tested. No measured case had a halogen, a precursor or a large ligand, or was on Mo or a compound. In all 26 whole reactions that were checked against tabulated enthalpies (of metal halides, carbonyls and RuO₄), all four methods put the way from the gaseous precursor to the film too far uphill, by a mean 1.6 to 1.9 eV a molecule (47% to 57% of the mean size). Their spread doesn't show this error, and how it's shared among the steps is unknown."], "members": [{"member": "NiAl(100)", "rev-vdW-DF2": -0.22, "r²SCAN+rVV10": -0.13, "optB88-vdW": -0.29, "RPBE": -0.48}, {"member": "NiAl(110)", "note": "Ni(tmeda)Cl2* is taken as it lands from the gas, with no full bond from its Ni to the slab. A form with one may be much lower, and may be the one in which it lands on another face.", "rev-vdW-DF2": -0.8, "r²SCAN+rVV10": -0.38, "optB88-vdW": -0.85, "RPBE": -0.69}], "agreement": {"margin": 0.05, "all methods but RPBE": {"on_each_member's_sign": {"agree": 2, "disagree": 0}, "on_each_pair's_order": {"agree": 1, "disagree": 0}}, "all methods": {"on_each_member's_sign": {"agree": 2, "disagree": 0}, "on_each_pair's_order": {"agree": 1, "disagree": 0}}, "r²SCAN+rVV10 against rev-vdW-DF2": {"on_each_member's_sign": {"agree": 2, "disagree": 0}, "on_each_pair's_order": {"agree": 1, "disagree": 0}, "mean_difference": 0.255, "mean_absolute_difference_as_percent_of_the_mean_size": 50.0, "mean_absolute_difference_in_changes_between_members_as_percent_of_their_mean_size": 56.9}, "optB88-vdW against rev-vdW-DF2": {"on_each_member's_sign": {"agree": 2, "disagree": 0}, "on_each_pair's_order": {"agree": 1, "disagree": 0}, "mean_difference": -0.06, "mean_absolute_difference_as_percent_of_the_mean_size": 11.8, "mean_absolute_difference_in_changes_between_members_as_percent_of_their_mean_size": 3.4}, "RPBE against rev-vdW-DF2": {"on_each_member's_sign": {"agree": 2, "disagree": 0}, "on_each_pair's_order": {"agree": 1, "disagree": 0}, "mean_difference": -0.075, "mean_absolute_difference_as_percent_of_the_mean_size": 36.3, "mean_absolute_difference_in_changes_between_members_as_percent_of_their_mean_size": 63.8}}}, {"quantity": "the barrier, as the rise from the reactants to the highest of them, the top and the products, in eV", "methods_and_checks": ["Plane-wave PAW DFT. rev-vdW-DF2 made the structures and vibrations, from starts that learned potentials proposed, and r²SCAN+rVV10, optB88-vdW and RPBE are single points on those structures. optB88-vdW is close kin to rev-vdW-DF2, so their agreement shows little, and RPBE has no dispersion, so it binds large fragments too weakly. A star marks what is adsorbed. Each fragment is alone in its cell on a clean face, where a film that grows is crowded and rough. Energies are electronic, with no zero-point energy unless they say so. Against 15 barriers of small molecules on Ru, Rh, Ir and NiAl, derived from measurements (three are those of functionals that match molecular beams, one of them RPBE), the mean absolute error was 0.41 eV (46% of the mean size) in rev-vdW-DF2, 0.50 (55%) in r²SCAN+rVV10, 0.35 (39%) in optB88-vdW and 0.16 (18%) in RPBE. On average rev-vdW-DF2 put the 7 from the gas 0.56 eV (77%) too low, the 5 splittings on the surface 0.29 eV (31%) too low and the 3 recombinations 0.28 eV (22%) too high. In rev-vdW-DF2, 29 differences between them of over 0.2 eV (0.87 on average) were 58% off, and 86% had the right sign. So rev-vdW-DF2 missed our pass mark (0.2 eV and 25%, with differences under 50% off and 85% right in sign). RPBE met it. Trends between faces are barely tested. No measured case had a halogen, a precursor or a large ligand, or was on Mo or a silicide. In all 26 whole reactions that were checked against tabulated enthalpies (of metal halides, carbonyls and RuO₄), all four methods put the way from the gaseous precursor to the film too far uphill, by a mean 1.6 to 1.9 eV a molecule (47% to 57% of the mean size). Their spread doesn't show this error, and how it's shared among the steps is unknown."], "members": [{"member": "NiAl(100)", "rev-vdW-DF2": 0.75, "r²SCAN+rVV10": 0.93, "optB88-vdW": 0.64, "RPBE": 0.7}, {"member": "NiAl(110)", "note": "On the lowest proposed path DFT couldn't converge this step's saddle, so the barrier is only an estimate, which may be too high or too low. Further bonds part past its top. Ni(tmeda)Cl2* is taken as it lands from the gas, with no full bond from its Ni to the slab. A form with one may be much lower, and may be the one in which it lands on another face.", "rev-vdW-DF2": 0.47, "r²SCAN+rVV10": 0.6, "optB88-vdW": 0.38, "RPBE": 0.57}], "agreement": {"margin": 0.05, "all methods but RPBE": {"on_each_member's_sign": {"agree": 2, "disagree": 0}, "on_each_pair's_order": {"agree": 1, "disagree": 0}}, "all methods": {"on_each_member's_sign": {"agree": 2, "disagree": 0}, "on_each_pair's_order": {"agree": 1, "disagree": 0}}, "r²SCAN+rVV10 against rev-vdW-DF2": {"on_each_member's_sign": {"agree": 2, "disagree": 0}, "on_each_pair's_order": {"agree": 1, "disagree": 0}, "mean_difference": 0.155, "mean_absolute_difference_as_percent_of_the_mean_size": 25.4, "mean_absolute_difference_in_changes_between_members_as_percent_of_their_mean_size": 17.9}, "optB88-vdW against rev-vdW-DF2": {"on_each_member's_sign": {"agree": 2, "disagree": 0}, "on_each_pair's_order": {"agree": 1, "disagree": 0}, "mean_difference": -0.1, "mean_absolute_difference_as_percent_of_the_mean_size": 16.4, "mean_absolute_difference_in_changes_between_members_as_percent_of_their_mean_size": 7.1}, "RPBE against rev-vdW-DF2": {"on_each_member's_sign": {"agree": 2, "disagree": 0}, "on_each_pair's_order": {"agree": 1, "disagree": 0}, "mean_difference": 0.025, "mean_absolute_difference_as_percent_of_the_mean_size": 12.3, "mean_absolute_difference_in_changes_between_members_as_percent_of_their_mean_size": 53.6}}}]}